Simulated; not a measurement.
{"formula": "La3Ge", "space_group": "P4_2/n", "property": "Bader charges", "method": {"name": "r²SCAN, with Bader's analysis of the density", "program": "our DFT code", "known_error": "In our tests on over 100 crystals, our DFT code's and VASP's mean charges of an element differed by 0.01 e in the median, and by about 0.3 e at most, in perchlorates, where our DFT code's match a calculation with all the electrons."}, "notes": ["Sites are numbered by element in the order of the structure's list, and are given only where an element's atoms differ by 0.05 e or more.", "A Bader charge is not an oxidation state: in a salt it's usually smaller, and in an alloy it also counts how the atoms share the space.", "Our own script averages the atoms' charges, and gives any maximum of the density on a bond between two like atoms of a non-metal or metalloid to those atoms.", "Electrons between the atoms, as in an electride, count as an atom's unless the density has a maximum there.", "The remaining notes are on the crystal's structure and ground state.", "r²SCAN can give a metal moments that are too large, or that the real one lacks, and can choose the wrong order."], "caution": "The crystal's structure or ground state is in some doubt; see the notes after the results.", "values": {"mean_charges_e": {"La": 0.66, "Ge": -1.97}, "charges_of_unlike_sites_e": {"La1": 0.55, "La2": 1.0, "La3": 0.42}, "mean_basin_volumes_Å3": {"La": 31.5, "Ge": 34.9}}, "structure": {"origin_choice": 2, "cell": {"a": 12.829, "c": 6.288}, "sites": [["La", "8g", 0.0276, 0.5714, 0.24], ["La", "8g", 0.1106, 0.2206, 0.0225], ["La", "8g", 0.1385, 0.6657, 0.7214], ["Ge", "8g", 0.0466, 0.2072, 0.5308]], "relaxed_in": "r²SCAN", "starting_structure": "a calculated one from the Open Quantum Materials Database"}, "ground_state": {"method": "r²SCAN", "program": "our DFT code", "energy_above_hull_meV_per_atom": 0, "magnetic_order": "ferrimagnetic"}, "notes_on_the_results": {"notes": ["The remaining notes are on the crystal's structure and ground state.", "In its magnetic order, a distortion shifts atoms by up to 0.08 Å, which is averaged out in the structure that is given."]}, "run_times": {"this_property": ["Our DFT code, r²SCAN single point with Bader charges, with its SCF unconverged (32 atoms, 90 k-points, spin-polarised): 34 min on 16 vCPUs (AMD EPYC).", "Our DFT code, r²SCAN single point with Bader charges (32 atoms, 90 k-points, spin-polarised): 55 min on 32 vCPUs (AMD EPYC).", "Together these used 38 vCPU-hours."]}}